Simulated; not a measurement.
{"formula": "VCrIr2", "space_group": "P4/mmm", "property": "Bader charges", "method": {"name": "r²SCAN, with Bader's analysis of the density", "program": "our DFT code", "known_error": "In our tests on over 100 crystals, our DFT code's and VASP's mean charges of an element differed by 0.01 e in the median, and by about 0.3 e at most, in perchlorates, where our DFT code's match a calculation with all the electrons."}, "notes": ["A Bader charge is not an oxidation state: in a salt it's usually smaller, and in an alloy it also counts how the atoms share the space.", "Our own script averages the atoms' charges, and gives any maximum of the density on a bond between two like atoms of a non-metal or metalloid to those atoms.", "Electrons between the atoms, as in an electride, count as an atom's unless the density has a maximum there.", "The values leave out spin–orbit coupling.", "The remaining notes are on the crystal's structure and ground state.", "r²SCAN puts the magnetic metals Cr, Fe and Co too low in energy beside many of their compounds, so one that has been made can seem unstable, most of all where that element is among its competing phases.", "r²SCAN can give a metal moments that are too large, or that the real one lacks, and can choose the wrong order."], "values": {"mean_charges_e": {"V": 1.26, "Cr": 0.92, "Ir": -1.09}, "mean_basin_volumes_Å3": {"V": 9.0, "Cr": 9.5, "Ir": 18.0}}, "structure": {"cell": {"a": 3.884, "c": 3.609}, "sites": [["V", "1a", 0, 0, 0], ["Cr", "1c", 0.5, 0.5, 0], ["Ir", "2e", 0, 0.5, 0.5]], "relaxed_in": "r²SCAN", "starting_structure": "a calculated one from the Alexandria database"}, "ground_state": {"method": "r²SCAN", "program": "our DFT code", "energy_above_hull_meV_per_atom": 18, "magnetic_order": "antiferromagnetic"}, "run_times": {"this_property": ["Our DFT code, r²SCAN single point with Bader charges (8 atoms, 10×10×10 k-mesh, spin-polarised): 46 s on 4 vCPUs (AMD EPYC)."]}}